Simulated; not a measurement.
{"formula": "Rb2LiBrF6", "space_group": "Pmmn", "property": "band gap", "method": {"name": "HSE06, without phonons or spin–orbit coupling, but for the values that name the coupling", "program": "dft"}, "notes": ["Coordinates of k are in the reciprocal axes of the conventional cell."], "values": {"band_gap_eV": 5.04, "gap_type": "indirect", "valence_top_at": "Γ", "conduction_bottom_at": "zone-boundary point k = (0.5, 0.5, 0)", "least_direct_gap_eV": 5.12, "least_direct_gap_at": "zone-boundary point k = (0.5, 0.5, 0)", "band_gap_with_spin_orbit_eV": 5.01}, "structure": {"origin_choice": 2, "cell": {"a": 6.576, "b": 8.042, "c": 6.24}, "sites": [["Rb", "4e", 0.25, 0.0066, 0.1361], ["Li", "2a", 0.25, 0.25, 0.7069], ["Br", "2b", 0.25, 0.75, 0.6151], ["F", "4e", 0.25, 0.5124, 0.6218], ["F", "4f", 0.03, 0.25, 0.885], ["F", "4f", 0.0398, 0.25, 0.3917]], "relaxed_in": "r²SCAN", "starting_structure": "a calculated one from the Alexandria database"}, "ground_state": {"method": "r²SCAN", "program": "dft", "energy_above_hull_meV_per_atom": 56, "band_gap_eV": 3.55, "magnetic_order": "none"}, "notes_on_the_results": {"notes": ["The gap with spin–orbit coupling is HSE06's, less the 0.03 eV that the coupling takes from the gap in r²SCAN on this structure."], "on_the_method": {"known_error": "In our tests on ten ionic halides to which it gave 4 to 6 eV, HSE06 was 1.1 to 2.6 eV narrower than the measured band gap."}}, "run_times": {"this_property": ["HSE06 single point with band energies (20 atoms, 3×3×3 k-mesh, bands at 8 k-points): 25 s on 16 vCPUs (Intel Xeon).", "r²SCAN+SOC single point with band energies (20 atoms, 36 k-points, with a search for the band edges over many further k-points): 26 s on 16 vCPUs (Intel Xeon).", "Together these used 14 vCPU-minutes.", "Of these, the runs added for a study of the band edges with spin–orbit coupling (methods run: r²SCAN+SOC) used 6.9 vCPU-minutes.", "A calculation may also rest on runs that weren't added for it."]}}